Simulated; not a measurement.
{"property": "binding of a point defect to a dislocation", "host": "GaP", "host_structure": "zinc-blende", "dislocation": "90° Shockley partial", "burgers_vector": "1/6⟨112⟩, 2.23 Å long", "line": "⟨110⟩", "glide_plane": "{111}", "core": "Ga core", "form": "glide set, with the double-period reconstruction", "defect": "In in place of P", "series": ["Substitutes for P, and its vacancy, at the 90° Shockley partial (Ga core; double period) in GaP, by defect", "In in place of P at the dislocations of GaP, by dislocation"], "definition": "The defect's energy in the perfect crystal less that at its best place found at the core, each over the same cell without it, so that a positive value means attraction. The defect is defined by the atoms added and removed, and may take any shape. The main value has the Fermi level at the middle of each method's own gap, and on each side the charge that HSE06 makes stable there, among those found. The cores' own bands keep their filling. The guest has left its site and is bonded to P, as when it changes places with a neighbour, both at the core and in the perfect crystal. No start had the guest and that neighbour far apart, which may be lower still.", "cell": "A periodic cell of 576 atoms, 15.4 Å long along the line, has two straight dislocations of opposite sign, joined by a ribbon of intrinsic stacking fault. Each lies 19 Å from the nearest other, and the cell was strained to cancel its mean stress, except along the line. The two cores are chemically unlike, and can carry opposite charges, which shifts each one's electrostatic potential. One dislocation takes the defect.", "method": "Plane-wave PAW DFT in our DFT code, at 0 K, with no vibrations or spin–orbit coupling. Every run has a cutoff of 330 eV (the middle of its fade, and below the program's default for many elements) and Gaussian smearing of 0.01 eV. r²SCAN relaxed the structures, at its own lattice. The values in HSE06 and a dielectric-dependent r²SCAN hybrid (10.7% exact exchange, which is 1/ε∞ in r²SCAN) are single points on those. Each supercell's energy follows our DFT code's search for lower electronic states, magnetic ones included. The reference is a perfect supercell of 576 atoms with the same length along the line. Forces are under 0.02 eV/Å, at the k-point (¼, ¼, ¼). Charged cells have Kumagai and Oba's correction, with r²SCAN's static permittivity (a mean of 11.4), and the two cells are aligned by the potential at the atoms farthest from the cores. A charge counts only where our own test finds its carriers bound to the defect, and not spread through the cell or along a core. A carrier that only a hybrid's own relaxation would trap is missed.", "search": "At the core the learned potential PET-MAD made 64 relaxations, from unlike sites and from random leaps. At each charge of the main search another learned potential relaxed 44 starts. DFT relaxed 40 structures: the lowest of those and some sites picked for their strain or bonding, and at other charges its own lowest and some with a bond opened, and some in which the guest had changed places with a neighbour, on selected bonds only. The perfect crystal was searched likewise, with 19 in DFT, some from such a change of places.", "known_errors": "This kind of calculation missed its small check against measurements. In Si, r²SCAN binds neutral O 44% and neutral B 90% more strongly than measured, and neutral Au 53% more weakly, though measurements average over sites. A weaker check of sites, mostly against images of nitride alloys, passed with 9 of 10: in eight cases in GaN, AlN and diamond (four from one experiment) r²SCAN puts the solute on the observed side of the core, as its size alone would, and in GaN it picks the dislocation that gathers more Al, but not the one that gathers more Mg. Binding energies in other hosts, and the charge levels, are unchecked. In 15 repeats, a cell with 1.8 times the atoms changed r²SCAN's binding by 0.025 eV (3%) on average, and by up to 0.08 eV (20%) for a charged dopant in GaAs. In 5, a longer line changed it by 0.016 eV (1%) on average. In 29 random cases, two searches from different seeds, one twice as wide and neither with exchanges of atoms, gave main values within 0.05 eV in 25. For a vacancy and an interstitial in SiC they differed by 0.6 and 0.7 eV (19 and 66%). In 6 cases the energy at some charge differed by over 0.1 eV, so the other charges and the levels are less sure. On 67 bindings in 14 semiconductors, r²SCAN in VASP differed by 0.024 eV (2%) on average, and at most by 0.18 eV (43%), for Cu in InP. That leaves out five in which VASP ended in another spin state, and those in which it gave no value. In 58 tests of r²SCAN, PBEsol and RPBE on small cells, these settings gave forces within 0.5% of those at 600 eV with the default cores.", "charge": {"at_the_core": 0, "in_the_perfect_crystal": -1}, "binding_energy_eV": {"r²SCAN": 1.79, "HSE06": 2.02, "dielectric-dependent r²SCAN hybrid": 1.87}, "by_charge": {"+3": {"r²SCAN at the core": "3 P + 2 Ga at 2.55–3.12 Å, 1.0 μB, but not stable while the clean core is neutral, so the core itself may hold these carriers", "r²SCAN in the perfect crystal": "4 Ga at 2.65–2.84 Å, 1.0 μB, and metastable, as freeing carriers to a band gains 0.27 eV"}, "+2": {"r²SCAN at the core": "3 P + 2 Ga at 2.55–3.03 Å, 0.0 μB, but not stable while the clean core is neutral, so the core itself may hold these carriers", "r²SCAN in the perfect crystal": "4 Ga at 2.54–2.88 Å, 0.0 μB, and metastable, as freeing carriers to a band gains 0.14 eV"}, "+1": {"r²SCAN at the core": "3 P + 2 Ga at 2.55–2.99 Å, 1.0 μB, but not stable while the clean core is neutral, so the core itself may hold these carriers", "r²SCAN in the perfect crystal": "4 Ga at 2.64 Å, 3.0 μB"}, "0": {"r²SCAN at the core": "3 P + 2 Ga at 2.55–2.99 Å, 0.0 μB", "r²SCAN in the perfect crystal": "3 P + 1 Ga at 2.47–2.80 Å, 0.0 μB", "binding_eV": {"r²SCAN": 2.15, "HSE06": 2.29}}, "−1": {"r²SCAN at the core": "4 Ga at 2.55–2.64 Å, 1.0 μB, and metastable, as freeing carriers to a band gains 0.21 eV", "r²SCAN in the perfect crystal": "3 P + 1 Ga at 2.51–2.61 Å, 1.0 μB"}, "−2": {"r²SCAN at the core": "4 Ga at 2.52–2.56 Å, 0.0 μB, but not stable while the clean core is neutral, so the core itself may hold these carriers", "r²SCAN in the perfect crystal": "1 Ga + 3 P at 2.48–2.54 Å, 0.0 μB"}}, "charge_levels": {"about": "Transitions between the charges that count, in eV above the perfect crystal's valence edge, so with no shallow, hydrogen-like ones. HSE06 has only the charges that r²SCAN makes stable, or nearly so, in or near its gap, at the core or in the crystal. The core's are given only within the window in which the clean core stays neutral, as judged by the clean array's bands and by opening a bond to trap two carriers.", "r²SCAN": {"crystal's_gap": 1.85, "in_the_perfect_crystal": {"+1/0": 0.39, "0/−1": 0.57, "−1/−2": 1.13}, "window": [0.45, 1.27], "at_the_core": "none found", "binding_eV_with_the_Fermi_level_at_the_window's_ends": [2.16, 1.31]}, "HSE06": {"crystal's_gap": 2.23, "in_the_perfect_crystal": {"+2/+1": 0.09, "+1/0": 0.65, "0/−1": 0.85, "−1/−2": 1.41}, "window": [0.75, 1.72], "at_the_core": "none found", "binding_eV_with_the_Fermi_level_at_the_window's_ends": [2.29, 1.1]}}, "by_place": {"about": "r²SCAN's binding at each unlike place that it relaxed, with the charge 0 there and in the perfect crystal. In the crystal the guest has changed places with a neighbour, so a place where it has kept its site is omitted, unless that is the best. Where the guest has left its site, x and y are its own, and the volume is that site's.", "columns": ["x from the core's middle (Å)", "y", "the clean site's volume (% over the crystal's)", "nearest atoms", "binding (eV)"], "rows": [[2.3, 0.6, 1.7, "3 P + 2 Ga at 2.55–2.99 Å", 2.15], [-0.3, 0.7, 1.7, "2 P + 2 Ga at 2.50–2.99 Å", 1.91], [0.0, 0.7, 1.4, "2 P + 2 Ga at 2.50–3.01 Å", 1.82], [-0.1, -2.5, 1.7, "1 Ga + 3 P at 2.52–2.58 Å", 1.81], [-0.7, 0.7, 1.7, "2 P + 2 Ga at 2.48–2.59 Å", 1.65], [0.5, 0.7, 1.4, "2 P + 2 Ga at 2.49–2.59 Å", 1.6]]}, "structures_in_r²SCAN": {"about": "Of the main states. Atoms are given in Å from the guest, with z along the line, and at the core y normal to {111}. The crystal's nearest neighbours are 2.36 Å apart. A Löwdin charge depends on its basis, and suits only a comparison of the two places.", "clean_core": {"period_ang": 7.71, "in_7.71_ang_of_line": {"rings_of_3_4_5_or_7_atoms": {"5": 4, "7": 8}, "atoms_without_their_four_usual_neighbours": {"Ga bonded to 1 Ga and 3 P": 4}}, "shortest_and_longest_bonds_ang": {"Ga–P": [2.31, 2.51], "Ga–Ga": [2.46, 2.46]}, "least_and_greatest_bond_angle_deg": [93, 137]}, "at_the_core": {"ang_from_the_core's_middle": 2.4, "side": "the extra half-plane's (compressed)", "clean_site's_Voronoi_volume_percent_over_the_crystal's": 1.7, "clean_site's_neighbours": {"Ga": 4}, "nearest_atoms": "3 P + 2 Ga at 2.55–2.99 Å", "ang_off_its_site": 3.31, "host_atoms_that_moved_over_0.3_bonds": 2, "Lowdin_charge_e": 0.31, "moment_added_to_the_cell_muB": 0.0, "shape": "The guest has left its site and is bonded to P, as when it changes places with a neighbour. The clean site is the one that it has left.", "atoms": ["In 0.00 0.00 0.00", "P 0.73 2.45 -0.03", "P 1.46 -0.88 -1.92", "P 1.49 -0.87 1.93", "Ga -2.69 -0.85 -0.43", "Ga -2.43 0.17 1.73", "Ga -0.28 3.21 1.92", "Ga -0.29 3.17 -2.00", "Ga 1.14 -3.21 1.92", "Ga 1.13 -3.22 -1.94", "Ga 0.53 -0.07 3.89", "Ga 0.57 -0.09 -3.91", "Ga -3.00 0.16 -2.63", "Ga -2.41 -3.19 -0.03", "P -2.50 2.49 1.91", "P -2.48 2.42 -2.05", "P -1.69 -0.85 3.71", "Ga 3.72 -0.07 -1.91", "Ga 3.73 -0.08 1.91"]}, "in_the_perfect_crystal": {"nearest_atoms": "3 P + 1 Ga at 2.51–2.61 Å", "ang_off_its_site": 2.36, "host_atoms_that_moved_over_0.3_bonds": 1, "Lowdin_charge_e": 0.33, "moment_added_to_the_cell_muB": 1.0, "guest's_Hirshfeld_moment_muB": 0.23, "charge_correction_eV": 0.07, "shape": "The guest has left its site and is bonded to P, as when it changes places with a neighbour.", "atoms": ["In 0.00 0.00 0.00", "P 1.19 -0.83 2.04", "P 1.18 -0.82 -2.06", "P -2.38 -0.82 -0.01", "Ga -0.01 2.61 -0.02", "Ga -1.16 3.10 1.96", "Ga 2.29 3.10 -0.02", "Ga -1.15 3.13 -1.99", "Ga 1.13 -3.17 1.94", "Ga 0.00 0.01 3.89", "Ga -2.26 -3.16 -0.01", "Ga 1.13 -3.16 -1.96", "Ga 3.38 0.01 1.94", "Ga -3.39 0.01 1.94", "Ga 0.00 0.02 -3.91", "Ga 3.38 0.01 -1.97", "Ga -3.39 0.02 -1.97"]}}, "run_times": ["r²SCAN relaxation of the host alone in the dipole's cell, with a search for lower electronic states, in our DFT code (576 atoms): 44 s on one H200.", "a search of a defect's sites and shapes, with the learned potential PET-MAD, 2 runs (576 atoms): 190 to 478 s each on 16 vCPUs (AMD EPYC 9755, Intel Xeon).", "r²SCAN relaxation of the defect in the dipole's cell, with a search for lower electronic states, in our DFT code, 40 runs (576 atoms): 44 to 416 s each on one H100.", "relaxations with a learned potential, and not DFT, 12 runs (576 atoms): 3 to 10 s each on one shared H100.", "r²SCAN relaxation of the host after the guest has left, in the dipole's cell, with a search for lower electronic states, in our DFT code, 4 runs (576 atoms): 50 to 72 s each on one H100.", "HSE06 single point of the defect in the dipole's cell, with a search for lower electronic states, in our DFT code, 5 runs (576 atoms): 87 to 101 s each on one H100.", "HSE06 single point of the host alone in the dipole's cell, with a search for lower electronic states, in our DFT code (576 atoms): 79 s on one H200.", "r²SCAN relaxation of carriers that the clean core traps, in the dipole's cell, with a search for lower electronic states, in our DFT code, 2 runs (576 atoms): 54 to 75 s each on one H200.", "HSE06 single point of carriers that the clean core traps, in the dipole's cell, with a search for lower electronic states, in our DFT code (576 atoms): 81 s on one H200.", "dielectric-dependent r²SCAN hybrid single point of the defect in the dipole's cell, with a search for lower electronic states, in our DFT code (576 atoms): 116 s on one H100.", "dielectric-dependent r²SCAN hybrid single point of the host alone in the dipole's cell, with a search for lower electronic states, in our DFT code (576 atoms): 105 s on one H200.", "r²SCAN relaxation of the host alone in the perfect supercell, with a search for lower electronic states, in our DFT code (576 atoms): 35 s on one H200.", "r²SCAN relaxation of the defect in the perfect supercell, with a search for lower electronic states, in our DFT code, 19 runs (576 atoms): 42 to 548 s each on one H100.", "HSE06 single point of the defect in the perfect supercell, with a search for lower electronic states, in our DFT code, 6 runs (576 atoms): 90 to 145 s each on one H100.", "HSE06 single point of the host alone in the perfect supercell, with a search for lower electronic states, in our DFT code (576 atoms): 79 s on one H200.", "dielectric-dependent r²SCAN hybrid single point of the defect in the perfect supercell, with a search for lower electronic states, in our DFT code (576 atoms): 119 s on one H100.", "dielectric-dependent r²SCAN hybrid single point of the host alone in the perfect supercell, with a search for lower electronic states, in our DFT code (576 atoms): 112 s on one H200."]}